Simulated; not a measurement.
{"formula": "BaAl4O7", "space_group": "Pnma", "property": "orbital make-up of the electronic states", "method": {"name": "r²SCAN, with Löwdin's projections of the states", "program": "our DFT code", "known_error": "In our tests on 61 crystals, our DFT code and VASP agreed within 0.05 eV on a centre and 1 point on a share nine times in ten, but another choice of orbitals often changes a share by 10 to 60% of itself, and typically moves a centre by 0.1 eV, or by 0.3 for an early metal's d and 0.7 for a metal's p."}, "notes": ["Our DFT code projects the states on free atoms' orbitals, made orthogonal by Löwdin's method, and our own script averages over energy, so counts and shares are approximate.", "A shell's centre is the mean energy of the middle 80% of its filled states, over all its element's atoms, and its marks are the means around their 10% and 90% points. Its count includes its share of the bonds, so a formally empty shell has one too.", "What a shell has below the lowest energy that is counted, as in the 2s bands of N, O and F, is left out, so its count can be short.", "Energies are from the valence-band top, and states are counted down to −12 eV, or −17 for Ba 5p. A shell may have gaps between its marks, so its centre is a mean and needn't be a level. Weight in a distant band can pull a mark far out, and the centre too.", "The shares of the highest filled and the lowest empty state are means over any states that are degenerate with them. Those within 0.3 eV can differ, since a flatter band nearby can outweigh that state.", "The empty d shell of Ba is projected on for the shares, and not for the counts.", "The d shell of Ba is wide enough to take in part of the neighbours' states, so its weight in the filled states can be too high.", "These states are calculated without spin–orbit coupling, which would split Ba 5p.", "The remaining notes are on the crystal's structure and ground state.", "The gap in r²SCAN is typically 20 to 30% too narrow, by our tests."], "caution": "Some of these results are doubtful; see the notes after them.", "structure": {"cell": {"a": 10.265, "b": 12.895, "c": 4.898}, "sites": [["Ba", "4c", 0.1669, 0.25, 0.2266], ["Al", "8d", 0.0922, 0.6319, 0.2934], ["Al", "8d", 0.1569, 0.0016, 0.7994], ["O", "4c", 0.3384, 0.25, 0.7079], ["O", "8d", 0.0693, 0.1162, 0.8026], ["O", "8d", 0.1098, 0.6133, 0.6451], ["O", "8d", 0.19, 0.5313, 0.1449]], "relaxed_in": "r²SCAN", "starting_structure": "a calculated one from the Alexandria database"}, "values": {"filled_shells": {"Ba 5p": {"electrons_per_atom": 5.9, "centre_eV": -10.54, "lower_mark_eV": -10.6, "upper_mark_eV": -10.4}, "Al 3p": {"electrons_per_atom": 0.7, "centre_eV": -3.02, "lower_mark_eV": -5.0, "upper_mark_eV": -1.1}, "O 2p": {"electrons_per_atom": 5.3, "centre_eV": -1.99, "lower_mark_eV": -4.6, "upper_mark_eV": -0.4}}, "shares_within_0.3_eV_of_the_valence_band_top_percent": {"O 2p": 96, "Ba 5d": 1, "Al 3p": 1, "the rest": 2}, "shares_within_0.3_eV_of_the_conduction_band_bottom_percent": {"O 2p": 4, "Ba 5d": 3, "Al 3p": 3, "the rest": 90}, "shares_of_the_highest_filled_state_percent": {"O 2p": 96, "Ba 5d": 2, "Al 3p": 1, "the rest": 2}, "shares_of_the_lowest_empty_state_percent": {"Ba 5d": 2, "O 2p": 2, "Al 3p": 1, "the rest": 95}}, "ground_state": {"method": "r²SCAN", "program": "our DFT code", "energy_above_hull_meV_per_atom": 40, "magnetic_order": "none"}, "notes_on_the_results": {"notes": ["The highest energy at which Ba 5p holds most of the states is −10.39 eV, and the next band begins 4.65 eV above that.", "The rest of the states lies in shells that aren't named, such as most elements' outer s, or in no orbital, as between the atoms. At the conduction-band bottom it is so large that the named shells are a poor description. Most metals' empty p shells aren't projected on, so their neighbours' counts and shares take in part of that weight.", "The remaining notes are on the crystal's structure and ground state.", "Another structure of this formula, one built by analogy with a form of SrAl₄O₇, in space group C2/c, lies 24 meV per atom below the crystal."]}, "run_times": {"this_property": ["Our DFT code, r²SCAN single point with density of states, 2 runs (48 atoms, 45 k-points, 360-point k-mesh for the density of states): 86 to 91 s each on 16 vCPUs (AMD EPYC).", "Of these, the runs added for the analysis of the shells (methods run: r²SCAN) used 24 vCPU-minutes.", "Of these, the runs added for the analysis of the band edges (methods run: r²SCAN) used 23 vCPU-minutes.", "A calculation may also rest on runs that weren't added for it."]}}